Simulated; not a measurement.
{"material": "amorphous SiO₂/largely crystalline HfO₂ with an oxide layer of 50% Dy and 50% Gd, at 3.6×10¹⁴ cations/cm²", "family": "thinner and thicker dipole layers between amorphous silica and largely crystalline hafnia", "design": {"dopant": "Dy", "codopant": "Gd", "share": 50, "cations": 4}, "added_cations_1e14_per_cm2": {"Dy": 1.81, "Gd": 1.81}, "method": "Learned potentials made this structure. NEP89 quenched the two films, and PET-MAD relaxed them, and then, with every mass set to 25 u, melted the middle of the stack at 5000 K, held it at 3200 K for 4.5 ps, cooled it to 1400 K in 9 ps and then to 100 K, and relaxed it. r²SCAN in VASP at 420 eV (PAW, Γ point, dipole correction) then relaxed it for up to 12 steps, towards 0.12 eV/Å. Atoms tagged 0 stayed where the potentials put them, and those tagged 2 moved as one body. A threshold shift is the vacuum step of a blank, which is the same stack with a layer of HfO₂, less this stack's. The learned potential is poor for open 4f shells, so it melted Y in place of Dy, and only the DFT relaxation tells the two apart. There Dy is trivalent, with its 4f electrons held in the core, so their levels are left out of the gap. The learned potential is poor for open 4f shells, so it melted Y in place of Gd, and only the DFT relaxation tells the two apart. There Gd is trivalent, with its 4f electrons held in the core, so their levels are left out of the gap. Our DFT code has no PAW file of Eu, Gd or Yb with 4f in the core, so VASP calculated these cells. The undoped ones are our DFT code's. The blank's layer has as many cations as this one. What HSE06 adds to the blank is taken from a blank with eight. No cell was tested for whether bonds still join the silica to the hafnia.", "check_against_measurements": "At this dose the method failed its check. With La, Al and Y, mean shifts from the blank were 0.165 V off, where predicting no shift gives 0.166, though the three came out in the measured order. From the stack with no layer, which wasn't the check's zero, they were 0.05 V off. The measured values were interpolated or scaled from other doses, and the other elements and quantities are unchecked at this one. Measured with Dy alone, in other stacks: about −0.25 V from a 1 nm cap, of which an unknown share reached the interface (Van Elshocht et al., Journal of Vacuum Science and Technology B 27, 209, 2009). Measured with Gd alone, in other stacks: about −0.35 V from a cap of unknown dose, though +0.11 V without the gate's silicon overlayer (Caraveo-Frescas et al., Applied Physics Letters, 2012).", "limits": "There is no silicon channel, gate metal or fixed charge, and the layer was put at the interface by hand. The potentials have no explicit long-range electrostatics. PET-MAD's energies favour large dipoles more than r²SCAN's do, so it probably exaggerates differences between layers. The slab's free faces can set its gap. The melt's height is fixed by an assumed volume for each oxide, which the added thickness mostly repeats.", "note": "This is one small glass. Its step scatters from glass to glass by 0.6 to 1.2 V, depending on the layer, so only the mean of many is a prediction. A state's shares are of its weight inside VASP's PAW spheres, and another division would give other shares.", "caution": "Some of these results are doubtful; see the notes after them.", "zero_of_the_shifts": "The blank only adds HfO₂ to HfO₂, which should shift nothing, yet its vacuum step lies 0.21 ± 0.05 V from that of the stack with no layer, for an unknown cause. So the zero of these shifts is unsure by about that much, and those from the blank were mostly more negative than the measured ones.", "threshold_shift_of_all_cells_V": {"mean": -0.305, "standard_error": 0.072, "cells": 127, "mean_from_the_stack_with_no_layer": -0.09}, "r2SCAN": {"vacuum_step_hafnia_less_silica_eV": -0.847, "slab_gap_eV": 3.247, "highest_filled_state_shares": {"O": 0.97, "Si": 0.0, "Hf": 0.01, "Dy": 0.01, "Gd": 0.0}, "lowest_empty_state_shares": {"O": 0.61, "Si": 0.39, "Hf": 0.0, "Dy": 0.0, "Gd": 0.0}, "threshold_shift_V": -0.752, "largest_force_left_eV_per_angstrom": 0.048, "dopants": {"Dy": {"effective_coordination_number": 5.11, "oxygen_bond_angstrom": 2.229, "share_of_its_oxygens_on_Si": 0.3, "share_of_its_oxygens_on_Hf": 0.7}, "Gd": {"effective_coordination_number": 5.75, "oxygen_bond_angstrom": 2.285, "share_of_its_oxygens_on_Si": 0.38, "share_of_its_oxygens_on_Hf": 0.85}}, "Si_O_Si_bridges": 42, "oxygens_on_one_Si": 11, "O_O_bonds": 0}, "structure_from_the_learned_potentials": {"cell_angstrom": [10.5, 10.5, 28.0], "elements": "O O Si O O Si O Si Si O O O Si O O O O O O O O O O Si O O O O O Si Si O Si Si O O O O Si O O O O Si Si O Si Si Si O O Si Si O Si O O O Si O O O Si O Si O O Si O O O Si O O Hf O O O Hf O Hf O O O O O O Hf O O Hf O O O O O Hf O Hf O Hf O Hf O Hf Hf O Hf Hf Hf O Hf O O Hf O O Hf O Hf O Hf O O O O O O O O Hf Hf O Hf O O O O Hf O Hf O O O O Dy O O O Gd Gd Dy O O", "tags": "1011100100000111101111000110011001011110001000101000001011010010000110101212212112111221121111211222112222122221212121221122122111121112222112121111111111", "positions_angstrom": [[6.64, 7.059, 11.162], [4.267, 9.809, 8.754], [4.304, 2.199, 13.845], [3.614, 8.032, 15.499], [9.845, 3.76, 13.577], [1.011, 0.326, 6.706], [6.202, 9.382, 6.833], [7.59, 0.154, 11.933], [4.406, 6.244, 7.175], [1.91, 1.123, 5.605], [3.037, 5.492, 7.566], [6.726, 3.792, 5.145], [10.164, 8.204, 6.593], [1.217, 6.527, 9.848], [8.032, 5.479, 12.616], [0.253, 2.564, 17.129], [8.508, 3.259, 11.442], [7.624, 4.59, 7.564], [2.479, 0.315, 10.563], [6.568, 10.333, 13.09], [3.507, 3.655, 13.837], [3.921, 1.443, 12.459], [8.337, 10.475, 7.824], [10.288, 6.881, 9.135], [7.386, 8.302, 8.872], [1.809, 4.022, 9.315], [8.011, 9.32, 11.112], [5.408, 3.419, 7.427], [9.9, 5.67, 8.129], [2.475, 0.738, 12.224], [6.601, 6.326, 12.653], [10.489, 1.35, 7.412], [3.357, 1.663, 6.132], [1.462, 5.055, 10.575], [8.288, 2.269, 6.492], [0.037, 4.844, 11.327], [2.735, 5.004, 11.58], [2.633, 5.979, 16.663], [7.764, 7.927, 10.403], [9.252, 4.658, 5.642], [2.946, 2.609, 7.412], [0.332, 9.541, 5.98], [2.283, 9.915, 13.061], [2.288, 4.052, 7.741], [7.985, 3.82, 6.173], [8.599, 2.178, 9.128], [7.601, 2.576, 10.339], [4.647, 9.438, 7.212], [2.859, 10.369, 9.165], [0.233, 6.815, 5.958], [1.908, 10.267, 7.93], [6.268, 4.406, 8.416], [8.918, 1.454, 7.73], [4.84, 5.424, 5.809], [2.44, 6.871, 15.274], [10.433, 8.205, 8.208], [1.31, 1.817, 12.315], [6.495, 3.682, 9.819], [7.622, 9.087, 7.487], [9.158, 7.09, 10.257], [4.16, 0.255, 6.359], [5.475, 5.844, 8.384], [9.233, 4.449, 12.263], [4.175, 7.852, 6.965], [10.364, 5.351, 6.597], [8.543, 8.26, 6.434], [1.026, 4.237, 6.74], [3.615, 5.051, 12.97], [2.812, 6.09, 13.928], [4.233, 2.712, 5.215], [6.902, 1.24, 10.882], [5.255, 3.833, 5.83], [3.213, 2.112, 17.765], [6.649, 0.759, 22.794], [6.676, 6.014, 18.722], [6.652, 4.259, 22.804], [1.397, 0.757, 22.795], [0.542, 0.823, 15.025], [2.693, 9.5, 22.426], [9.029, 0.702, 12.401], [9.543, 0.641, 16.552], [9.419, 2.507, 21.035], [8.78, 9.428, 15.616], [10.412, 5.815, 17.205], [6.369, 0.734, 15.932], [9.09, 7.759, 22.847], [6.697, 6.006, 20.843], [4.233, 7.798, 17.438], [5.508, 7.748, 19.254], [6.694, 9.509, 20.837], [1.584, 9.427, 18.73], [0.735, 0.752, 19.238], [3.222, 9.853, 17.491], [3.806, 1.231, 15.12], [6.698, 2.515, 20.841], [5.834, 2.685, 13.951], [9.374, 4.069, 17.359], [1.445, 6.003, 20.843], [2.696, 2.503, 22.428], [6.649, 7.76, 22.796], [6.976, 9.345, 18.681], [7.981, 4.352, 16.005], [7.945, 9.506, 22.421], [4.165, 9.502, 21.035], [0.031, 0.757, 21.321], [7.946, 2.505, 22.425], [7.961, 4.425, 18.8], [7.946, 6.006, 22.428], [2.694, 6.001, 22.43], [0.031, 7.756, 21.322], [3.839, 7.753, 22.853], [6.777, 2.676, 18.755], [3.844, 4.251, 22.855], [8.718, 1.666, 14.99], [5.28, 7.753, 21.325], [2.724, 7.615, 18.743], [4.168, 6.003, 21.042], [7.085, 2.618, 15.459], [1.397, 7.753, 22.798], [0.034, 4.256, 21.325], [7.867, 7.503, 18.138], [10.189, 1.793, 13.494], [9.09, 0.753, 22.846], [9.417, 9.507, 21.029], [8.254, 2.153, 17.534], [3.838, 0.748, 22.848], [1.448, 2.513, 20.842], [5.655, 2.805, 17.047], [0.155, 4.223, 19.226], [5.792, 0.766, 18.98], [4.686, 0.801, 17.009], [5.285, 4.255, 21.329], [5.702, 9.191, 17.081], [1.505, 2.586, 18.699], [5.437, 4.246, 19.21], [4.17, 2.506, 21.041], [1.444, 9.504, 20.839], [9.093, 4.254, 22.849], [5.279, 0.753, 21.323], [0.247, 7.822, 19.104], [1.368, 5.983, 18.63], [1.401, 4.256, 22.803], [8.636, 10.119, 18.169], [9.418, 6.006, 21.039], [1.07, 7.708, 15.298], [9.717, 7.924, 16.862], [0.567, 9.683, 17.052], [2.596, 4.412, 18.826], [5.334, 6.09, 17.228], [2.07, 9.845, 15.184], [4.03, 4.251, 17.303], [6.765, 9.249, 14.849], [6.632, 7.315, 13.895], [5.17, 5.454, 12.666]]}, "structure_after_r2SCAN": {"cell_angstrom": [10.5, 10.5, 28.0], "elements": "O O Si O O Si O Si Si O O O Si O O O O O O O O O O Si O O O O O Si Si O Si Si O O O O Si O O O O Si Si O Si Si Si O O Si Si O Si O O O Si O O O Si O Si O O Si O O O Si O O Hf O O O Hf O Hf O O O O O O Hf O O Hf O O O O O Hf O Hf O Hf O Hf O Hf Hf O Hf Hf Hf O Hf O O Hf O O Hf O Hf O Hf O O O O O O O O Hf Hf O Hf O O O O Hf O Hf O O O O Dy O O O Gd Gd Dy O O", "tags": "1011100100000111101111000110011001011110001000101000001011010010000110101212212112111221121111211222112222122221212121221122122111121112222112121111111111", "positions_angstrom": [[6.68, 7.172, 11.2], [4.267, 9.809, 8.754], [4.406, 2.32, 13.84], [3.762, 8.15, 15.484], [9.916, 3.844, 13.562], [1.011, 0.326, 6.706], [6.202, 9.382, 6.833], [7.693, 0.202, 11.934], [4.406, 6.244, 7.175], [1.91, 1.123, 5.605], [3.037, 5.492, 7.566], [6.726, 3.792, 5.145], [10.164, 8.204, 6.593], [1.245, 6.555, 9.81], [8.092, 5.56, 12.598], [0.376, 2.685, 17.101], [8.566, 3.355, 11.41], [7.624, 4.59, 7.564], [2.555, 0.434, 10.543], [6.686, 10.34, 13.094], [3.593, 3.768, 13.834], [4.018, 1.578, 12.444], [8.337, 10.475, 7.824], [10.288, 6.881, 9.135], [7.386, 8.302, 8.872], [1.843, 4.041, 9.325], [8.117, 9.403, 11.054], [5.408, 3.419, 7.427], [9.9, 5.67, 8.129], [2.577, 0.856, 12.198], [6.666, 6.406, 12.67], [10.489, 1.35, 7.412], [3.357, 1.663, 6.132], [1.519, 5.103, 10.564], [8.288, 2.269, 6.492], [0.099, 4.907, 11.323], [2.803, 5.089, 11.562], [2.733, 6.127, 16.638], [7.808, 7.992, 10.403], [9.252, 4.658, 5.642], [2.946, 2.609, 7.412], [0.332, 9.541, 5.98], [2.425, 10.024, 13.031], [2.288, 4.052, 7.741], [7.985, 3.82, 6.173], [8.599, 2.178, 9.128], [7.642, 2.624, 10.354], [4.647, 9.438, 7.212], [2.861, 10.378, 9.168], [0.233, 6.815, 5.958], [1.908, 10.267, 7.93], [6.268, 4.406, 8.416], [8.918, 1.454, 7.73], [4.84, 5.424, 5.809], [2.566, 7.014, 15.25], [10.433, 8.205, 8.208], [1.394, 1.917, 12.322], [6.509, 3.695, 9.82], [7.622, 9.087, 7.487], [9.172, 7.11, 10.261], [4.16, 0.255, 6.359], [5.475, 5.844, 8.384], [9.292, 4.53, 12.252], [4.175, 7.852, 6.965], [10.364, 5.351, 6.597], [8.543, 8.26, 6.434], [1.026, 4.237, 6.74], [3.687, 5.152, 12.948], [2.92, 6.213, 13.907], [4.233, 2.712, 5.215], [6.961, 1.301, 10.937], [5.255, 3.833, 5.83], [3.334, 2.216, 17.759], [6.79, 0.89, 22.752], [6.795, 6.15, 18.694], [6.793, 4.39, 22.762], [1.539, 0.888, 22.752], [0.617, 0.936, 15.003], [2.834, 9.631, 22.383], [9.125, 0.783, 12.381], [9.64, 0.759, 16.535], [9.56, 2.638, 20.993], [8.864, 9.533, 15.621], [10.531, 5.934, 17.188], [6.46, 0.846, 15.898], [9.231, 7.89, 22.804], [6.838, 6.137, 20.8], [4.346, 7.94, 17.437], [5.623, 7.88, 19.225], [6.835, 9.64, 20.795], [1.691, 9.555, 18.706], [0.859, 0.882, 19.21], [3.344, 9.976, 17.5], [3.918, 1.371, 15.12], [6.839, 2.646, 20.798], [5.938, 2.801, 13.952], [9.507, 4.192, 17.319], [1.587, 6.134, 20.8], [2.837, 2.634, 22.386], [6.791, 7.891, 22.753], [7.094, 9.471, 18.664], [8.124, 4.442, 15.956], [8.086, 9.637, 22.378], [4.307, 9.633, 20.993], [0.173, 0.888, 21.278], [8.087, 2.636, 22.382], [8.075, 4.569, 18.727], [8.087, 6.137, 22.385], [2.835, 6.132, 22.388], [0.172, 7.887, 21.279], [3.98, 7.884, 22.81], [6.91, 2.822, 18.726], [3.985, 4.382, 22.812], [8.803, 1.742, 14.959], [5.421, 7.884, 21.282], [2.829, 7.742, 18.716], [4.309, 6.134, 20.999], [7.201, 2.722, 15.45], [1.538, 7.884, 22.755], [0.176, 4.387, 21.283], [7.974, 7.643, 18.109], [10.263, 1.884, 13.484], [9.231, 0.884, 22.804], [9.558, 9.638, 20.987], [8.373, 2.284, 17.497], [3.979, 0.879, 22.806], [1.589, 2.644, 20.799], [5.797, 2.911, 17.031], [0.277, 4.34, 19.19], [5.92, 0.904, 18.951], [4.817, 0.921, 17.017], [5.426, 4.386, 21.286], [5.805, 9.332, 17.086], [1.626, 2.712, 18.665], [5.573, 4.38, 19.174], [4.312, 2.637, 20.999], [1.585, 9.635, 20.796], [9.235, 4.385, 22.806], [5.421, 0.884, 21.28], [0.371, 7.95, 19.073], [1.49, 6.108, 18.597], [1.542, 4.387, 22.761], [8.732, 10.271, 18.155], [9.559, 6.137, 20.996], [1.198, 7.854, 15.273], [9.846, 8.046, 16.848], [0.665, 9.821, 17.044], [2.705, 4.537, 18.766], [5.451, 6.244, 17.217], [2.201, 9.998, 15.183], [4.147, 4.375, 17.22], [6.855, 9.31, 14.881], [6.71, 7.37, 13.93], [5.241, 5.54, 12.644]]}, "notes_on_the_results": {"known_limit": "Where our DFT code holds a lanthanide's 4f shell in the core, it uses pslibrary's PAW files with an added f projector. That projector was set by agreement with VASP, so a repeat in VASP isn't wholly independent. "}, "run_times": ["melt and quench of 2 cells with the learned potential PET-MAD, 64 runs (154 atoms): 1,922 to 4,210 s each on 4 vCPUs (AMD EPYC, Intel Xeon).", "r²SCAN relaxation in VASP, 128 runs (154 atoms): 624 to 10,352 s each on 16 vCPUs (AMD EPYC, Intel Xeon).", "HSE06 single point in VASP, 4 runs (154 atoms): 999 to 1,909 s each on 16 vCPUs (AMD EPYC, Intel Xeon)."]}